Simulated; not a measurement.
{"formula": "Zr2TaRh3", "space_group": "Immm", "property": "orbital make-up of the electronic states", "method": {"name": "r²SCAN, with Löwdin's projections of the states", "program": "our DFT code", "known_error": "In our tests on 61 crystals, our DFT code and VASP agreed within 0.05 eV on a centre and 1 point on a share nine times in ten, but another choice of orbitals often changes a share by 10 to 60% of itself, and typically moves a centre by 0.1 eV, or by 0.3 for an early metal's d and 0.7 for a metal's p."}, "notes": ["Our DFT code projects the states on free atoms' orbitals, made orthogonal by Löwdin's method, and our own script averages over energy, so counts and shares are approximate.", "A shell's centre is the mean energy of the middle 80% of its filled states, over all its element's atoms, and its marks are the means around their 10% and 90% points. Its count includes its share of the bonds, so a formally empty shell has one too.", "Energies are from the Fermi level, and states are counted down to −12 eV, or −17 for Zr 4d and Ta 5d. A shell may have gaps between its marks, so its centre is a mean and needn't be a level. Weight in a distant band can pull a mark far out, and the centre too.", "Densities of states are of both spins, and are converged to about 5%, except beside narrow peaks and in dips. Those at the Fermi level are averaged over about 0.1 eV, so beside a steep edge they take in its tail.", "The rest of the states lies in shells that aren't named, such as most elements' outer s, or in no orbital, as between the atoms. Most metals' empty p shells aren't projected on, so their neighbours' counts and shares take in part of that weight.", "These states are calculated without spin–orbit coupling, which would split Ta 5d."], "values": {"filled_shells": {"Zr 4d": {"electrons_per_atom": 2.9, "centre_eV": -2.6, "lower_mark_eV": -4.7, "upper_mark_eV": -0.6}, "Ta 5d": {"electrons_per_atom": 3.8, "centre_eV": -3.52, "lower_mark_eV": -5.2, "upper_mark_eV": -0.8}, "Rh 4d": {"electrons_per_atom": 8.2, "centre_eV": -3.37, "lower_mark_eV": -4.9, "upper_mark_eV": -1.7}}, "states_at_the_fermi_level_per_eV_per_atom": 0.41, "mean_states_per_eV_per_atom_in_ranges_from_the_fermi_level": {"−1.5 to 0 eV": 0.58, "−0.3 to 0 eV": 0.43, "0 to 0.3 eV": 0.52, "0 to 1.5 eV": 1.0}, "shares_at_the_fermi_level_percent": {"Zr 4d": 33, "Rh 4d": 29, "Ta 5d": 15, "the rest": 24}, "states_at_the_fermi_level_per_eV_per_atom_of_its_element": {"Zr 4d": 0.4, "Ta 5d": 0.37, "Rh 4d": 0.24}}, "structure": {"cell": {"a": 3.296, "b": 4.295, "c": 14.898}, "sites": [["Zr", "4i", 0, 0, 0.3243], ["Ta", "2b", 0, 0.5, 0.5], ["Rh", "2d", 0.5, 0, 0.5], ["Rh", "4i", 0, 0, 0.1379]], "relaxed_in": "r²SCAN", "starting_structure": "a calculated one from the Alexandria database"}, "ground_state": {"method": "r²SCAN", "program": "our DFT code", "energy_above_hull_meV_per_atom": 12, "magnetic_order": "none"}, "notes_on_the_results": {"notes": ["Within 1.5 eV of the Fermi level the density of states, per eV and atom and averaged over about 0.1 eV, is highest (1.47) at +1.05 eV. Within 1.5 eV of the Fermi level it is lowest (0.41) at the Fermi level."]}, "run_times": {"this_property": ["Our DFT code, r²SCAN single point with density of states (6 atoms, 11×11×11 k-mesh, 20×20×20 k-mesh for the density of states): 28 s on 16 vCPUs (AMD EPYC)."]}}